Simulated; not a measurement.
{"formula": "C16H6O8Pb2", "space_group": "C2/m", "property": "electric field gradients and quadrupole couplings", "method": {"name": "r²SCAN+rVV10", "program": "dft", "known_error": "In our tests on 74 crystals, 83 quadrupole couplings of various elements lay typically 10% from the measured ones, and within 25% four times in five, though small ones can be far off."}, "notes": ["The gradients are for atoms at rest. Vzz is the tensor's principal value of largest size. A coupling is the size of eQVzz/h, for the isotope's tabulated quadrupole moment Q (Stone, IAEA, INDC(NDS)-0833, 2021). A site's number counts its element's sites in the structure's order.", "Spin–orbit coupling is left out, which can move the gradients at and beside Pb. In our tests it moved some heavy elements' by next to nothing, and Bi's in Bi₂Se₃ by over half.", "We haven't compared a gradient at Pb with measurement, so the known error doesn't cover it.", "Our tests had no ²H. Where water or a CH₃, NH₃ or NH₄ group turns, a measured coupling is an average, and can be far smaller.", "The remaining notes are on the crystal's structure and ground state.", "The gap in r²SCAN+rVV10 is typically 20 to 30% too narrow, by our tests."], "caution": "Some of these results are doubtful; see the notes after them.", "values": {"sites": {"Pb": {"Vzz_1e21_V_per_m2": -31.4, "asymmetry": 0.7}, "H1": {"Vzz_1e21_V_per_m2": 2.85, "asymmetry": 0.02, "isotope": "2H", "quadrupole_coupling_size_MHz": 0.197, "highest_NQR_line_MHz": 0.149}, "H2": {"Vzz_1e21_V_per_m2": 2.92, "asymmetry": 0.06, "isotope": "2H", "quadrupole_coupling_size_MHz": 0.202, "highest_NQR_line_MHz": 0.154}, "C1": {"Vzz_1e21_V_per_m2": 3.82, "asymmetry": 0.1}, "C2": {"Vzz_1e21_V_per_m2": 2.32, "asymmetry": 0.41}, "C3": {"Vzz_1e21_V_per_m2": 3.29, "asymmetry": 0.07}, "C4": {"Vzz_1e21_V_per_m2": 3.88, "asymmetry": 0.43}, "C5": {"Vzz_1e21_V_per_m2": 2.13, "asymmetry": 0.62}, "O1": {"Vzz_1e21_V_per_m2": -10.6, "asymmetry": 0.8, "Vzz_axis": "at 81° to its shortest bond (to C)", "isotope": "17O", "quadrupole_coupling_size_MHz": 6.59, "highest_NQR_line_MHz": 1.8}, "O2": {"Vzz_1e21_V_per_m2": -13.3, "asymmetry": 0.5, "Vzz_axis": "at 88° to its shortest bond (to C)", "isotope": "17O", "quadrupole_coupling_size_MHz": 8.24, "highest_NQR_line_MHz": 2.37}}}, "structure": {"cell": {"a": 9.13, "b": 18.686, "c": 4.608, "beta": 117.89}, "sites": [["Pb", "4g", 0, 0.2254, 0], ["H", "4i", 0.113, 0, 0.396], ["H", "8j", 0.0911, 0.3847, 0.7246], ["C", "4i", 0.1986, 0, 0.6556], ["C", "4i", 0.4344, 0, 0.3263], ["C", "8j", 0.1305, 0.4361, 0.8449], ["C", "8j", 0.1889, 0.1323, 0.6407], ["C", "8j", 0.2466, 0.4358, 0.1757], ["O", "8j", 0.1202, 0.1274, 0.3308], ["O", "8j", 0.2047, 0.1908, 0.7917]], "relaxed_in": "r²SCAN+rVV10", "starting_structure": "a measured one from the Crystallography Open Database"}, "ground_state": {"method": "r²SCAN+rVV10", "program": "dft", "energy_above_hull_meV_per_atom": 172, "magnetic_order": "none"}, "notes_on_the_results": {"notes": ["By Löwdin's projections, O1's p orbital along the axis of Vzz holds 1.77 electrons, and the two across it 1.51 each on average; O2's p orbital along the axis of Vzz holds 1.84 electrons, and the two across it 1.50 each on average. These counts move charge from anions to cations, so they compare only between sites with like neighbours, and to about 0.03 electron. In our tests such counts followed large changes of a gradient, but not always those of about 10%.", "Where the asymmetry is near 1, Vzz's sign and axis say little."]}, "run_times": {"this_property": ["r²SCAN+rVV10 single point with electric field gradients (32 atoms, 120 k-points): 13 s on 16 vCPUs (AMD EPYC).", "r²SCAN+rVV10 single point (32 atoms, 120 k-points): 17 s on 16 vCPUs (AMD EPYC).", "Together these used 8.0 vCPU-minutes."]}}